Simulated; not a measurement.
{"formula": "HoNiBi", "space_group": "F-43m", "property": "piezoelectric response", "method": {"name": "r²SCAN, from the Berry phases and stresses of strained cells, the Born charges and the vibrations at Γ, at 0 K", "program": "our DFT code", "known_error": "In our tests of r²SCAN on three crystals like wurtzite, d₃₃ was 2 to 20% from the measured one, and a soft crystal's coefficients, or those whose electrons' and atoms' parts largely cancel, can be much further off; none of those tests used our PAW files with 4f in the core."}, "notes": ["The coefficients are the independent ones of one domain, in Voigt's notation, with x along a and y in the plane of a and b. e is for a held strain, and d for a free crystal. Both change sign in the inverted crystal.", "The values leave out spin–orbit coupling.", "The remaining notes are on the crystal's structure and ground state.", "Ho is calculated as trivalent, with its 4f electrons held in the core, so their moment and levels are left out. Its PAW file is pslibrary's, regenerated with an added f projector that was set by agreement with VASP.", "Without spin–orbit coupling, the gap in r²SCAN of a compound of Pb, Bi or Po can be far wider than the real one, as it is in PbTe and Bi₂Te₃.", "The ground state's values with spin–orbit coupling are our DFT code's without it, plus the changes that VASP finds in r²SCAN, since our DFT code can't add it with our PAW files that hold 4f electrons in the core."], "caution": "Some of these results are doubtful; see the notes after them.", "structure": {"cell": {"a": 6.407}, "sites": [["Ho", "4a", 0, 0, 0], ["Ni", "4c", 0.25, 0.25, 0.25], ["Bi", "4b", 0.5, 0.5, 0.5]], "relaxed_in": "r²SCAN", "starting_structure": "a calculated one from the Materials Project"}, "values": {"largest_longitudinal_e_C_per_m2": 0.23, "largest_longitudinal_d_pC_per_N": 2.4, "largest_shear_d_pC_per_N": 4.2, "size_of_hydrostatic_d_pC_per_N": 0.0, "largest_longitudinal_g_mV_m_per_N": 11.9, "largest_thickness_coupling_k2_percent": 0.2, "largest_shear_thickness_coupling_k2_percent": 0.4, "largest_clamped_film_e31f_C_per_m2": 0.25, "largest_harvesting_figure_GPa": 0.3, "e_C_per_m2": {"e14": 0.2}, "d_pC_per_N": {"d14": 4.2}, "elastic_constants_GPa": {"C11": 188, "C12": 43.2, "C44": 48.7}}, "ground_state": {"method": "r²SCAN", "program": "our DFT code", "energy_above_hull_meV_per_atom": 0, "magnetic_order_without_4f_moments": "none"}, "notes_on_the_results": {"notes": ["The longitudinal e is largest in size along [111], at +0.23 C/m². Of that, +0.05 comes from the electrons with the atoms held, and +0.18 from the atoms' shifts, to which the vibration at 168 cm⁻¹ (85% Ni and 12% Ho, by kinetic energy) gives +0.09.", "A plate's most nearly longitudinal thickness vibration has a coupling k² of up to 0.2%, with the plate's normal along [111]. Along it, the static permittivity with the cell held is 22.7, and the stiffness against stretching is 156 GPa. A shear thickness vibration's k² is up to 0.4%, with the normal along [110]. Its motion is along (x, y, z) = (0.00, 0.00, 1.00), with an e of 0.20 C/m² in size and a stiffness at zero field of 48.7 GPa. The static permittivity along that normal is 22.7.", "In a film that its substrate holds in the plane, the transverse coefficient e₃₁,f, which is the charge on its faces for a stretch in the plane, is up to 0.25 C/m² in size, with the film's normal along (x, y, z) = (0.40, 0.40, 0.83). With that normal, e₃₁,f is −0.25 C/m² for a stretch along (x, y, z) = (0.71, −0.71, 0.00), against −0.06 for one across that. Of the −0.25, −0.06 comes from the electrons with the atoms held, and −0.19 from the atoms' shifts, to which the vibration at 168 cm⁻¹ (85% Ni and 12% Ho, by kinetic energy) gives −0.10. The harvesting figure e₃₁,f²/ε is up to 0.30 GPa, with the normal along (x, y, z) = (0.40, 0.40, 0.83), where the film's relative permittivity is 22.8.", "In size, the largest longitudinal d is 2.4 pC/N, along [111]. The largest voltage coefficient g of a plate with electrodes on its faces, which is d over the free crystal's permittivity, both along its normal, is 11.9 mV m/N, along [111]. The largest shear coefficient of any cut is 4.2 pC/N in size, with the field along [001], and the shear in the plane normal to the field. The crystal isn't polar, so an equal pressure on all sides gives no polarisation.", "A run warned that its k-mesh is coarse for the Berry phase, since the states at two neighbouring points overlap by only 0.73. So e and the figures that follow from it may be off, by an amount that we haven't tested.", "The remaining notes are on the crystal's structure and ground state.", "The ground state's band edges weren't searched for again with spin–orbit coupling, so its gap with that may be too wide."]}, "run_times": {"this_property": ["Our DFT code, r²SCAN DFPT Γ-point phonons, permittivity and Born charges with their ground state (3 atoms, 7×7×7 k-mesh, 10×10×10 non-uniform k-mesh for the field's response in a reduced basis): 1.9 min on 4 vCPUs (AMD EPYC).", "Our DFT code, r²SCAN single point with Berry-phase polarisation, 3 runs (3 atoms, 10×10×10 k-mesh): 9 to 18 s each on 4 vCPUs (AMD EPYC), summing to 45 s.", "Together these used 11 vCPU-minutes."]}}